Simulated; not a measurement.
{"formula": "Zr2VPt", "space_group": "P4/mmm", "property": "relaxed structure and formation energy", "method": {"name": "r²SCAN", "program": "dft", "known_error": "On magnetic metals in our tests, it missed measured formation enthalpies by 0.08 eV per atom and volumes by 2% on average. Its competing phases and elements may have used any of our builds. Put on one zero, their energies agreed within 0.13 meV per atom in nine of ten, but about one magnetic run in fifty ended in another state."}, "notes": ["A learned potential took the relaxation's first steps, and DFT finished it. No distortion of lower symmetry was looked for, except any that an order of spins or orbitals brings, so the crystal may be unstable against one.", "The values with spin–orbit coupling rest on a further run, with no atom moved and the spins started along c. All the others leave it out.", "The hull is built from a list of measured and predicted phases of these elements, in the same method. Most of those were relaxed by a learned potential and then loosely by DFT, which in a few left the potential's cell as it was.", "In our tests the cohesive energies of 22 transition metals missed by 0.4 eV per atom on average, and a compound carries its elements' errors in proportion.", "The states at the Fermi level are averaged over about 0.1 eV.", "The formation energy is relative to ω-Zr (lower in r²SCAN than its usual form), bcc V and fcc Pt.", "Our list of phases has no other structure of this formula, so none was compared.", "r²SCAN can give a metal moments that are too large, or that the real one lacks, and can choose the wrong order."], "caution": "Some of these results are doubtful; see the notes after them.", "structure": {"cell": {"a": 3.378, "c": 6.499}, "sites": [["Zr", "2g", 0, 0, 0.2493], ["V", "1c", 0.5, 0.5, 0], ["Pt", "1d", 0.5, 0.5, 0.5]], "relaxed_in": "r²SCAN", "before_relaxation": {"source": "a calculated one from the Alexandria database", "space_group": "P4/mmm", "cell": {"a": 3.329, "c": 6.638}, "sites": [["Zr", "2g", 0, 0, 0.2446], ["V", "1c", 0.5, 0.5, 0], ["Pt", "1d", 0.5, 0.5, 0.5]]}}, "values": {"formation_energy_eV_per_atom": -0.569, "energy_above_hull_meV_per_atom": 72, "cohesive_energy_eV_per_atom": 6.0, "band_gap_eV": 0.0, "states_at_fermi_level_per_eV_per_atom": 0.77, "unenhanced_sommerfeld_coefficient_mJ_per_K2_per_mol_of_atoms": 1.82, "density_g_per_cm3": 9.59, "volume_Å3_per_atom": 18.55, "magnetic_order": "antiferromagnetic", "kind_of_order_is_decided_in_this_method": false, "net_moment_μB_per_formula_unit": 0.0, "formation_energy_with_spin_orbit_eV_per_atom": -0.562, "band_gap_with_spin_orbit_eV": 0.0, "states_at_fermi_level_with_spin_orbit_per_eV_per_atom": 0.79, "dimensions_of_bonding": 3, "is_polar": false, "nearest_neighbours_Å": {"Zr–Pt": 2.89, "Zr–V": 2.89}, "neighbours": {"Zr": "4 V at 2.89 Å, 4 Pt at 2.89 Å and 6 Zr (1 at 3.24, 1 at 3.26 and 4 at 3.38 Å)", "V": "8 Zr at 2.89 Å, 2 Pt at 3.25 Å and 4 V at 3.38 Å", "Pt": "8 Zr at 2.89 Å, 2 V at 3.25 Å and 4 Pt at 3.38 Å"}, "lowest_mixture_of_other_formulas": [{"formula": "Zr2Pt", "space_group": "I4/mcm", "share_of_atoms": 0.5, "formation_energy_eV_per_atom": -0.825, "structure_is_by_analogy": true}, {"formula": "Zr2V3Pt", "space_group": "P6_3/mmc", "share_of_atoms": 0.5, "formation_energy_eV_per_atom": -0.458, "structure_is_by_analogy": true}], "energy_above_that_mixture_meV_per_atom": 72}, "notes_on_the_results": {"notes": ["The magnetic order is undecided, since the lowest states are too close to rank with confidence."]}, "run_times": {"relaxation_and_ground_state": ["The learned potential PET-OMat, first guess at the structure, which DFT may not use (4 atoms): 7 s on 4 vCPUs (AMD EPYC).", "r²SCAN single point, 8 runs: from 7 s (4 atoms, 576 k-points, light settings) to 45 s (8 atoms, 288 k-points, spin-polarised, light settings) on 4 vCPUs, summing to 2.9 min.", "r²SCAN single point, 3 runs (spin-polarised): from 12 s to 31 s (both of those: 8 atoms, 1,452 k-points) on 16 vCPUs (Intel Xeon), summing to 58 s.", "r²SCAN relaxation (4 atoms, 512 k-points, spin-polarised, 6 steps): 12 s on 4 vCPUs (AMD EPYC).", "r²SCAN relaxation, 5 runs (spin-polarised): from 15 s (8 atoms, 256 k-points, 5 steps) to 47 s (8 atoms, 1,452 k-points, 4 steps) on 16 vCPUs (Intel Xeon), summing to 2.3 min.", "r²SCAN single point with band energies (8 atoms, 1,452 k-points, bands at 169 k-points, spin-polarised): 49 s on 16 vCPUs (Intel Xeon).", "r²SCAN single point with density of states (8 atoms, 144 k-points, 1,152-point k-mesh for the density of states, spin-polarised): 7 s on 16 vCPUs (AMD EPYC).", "r²SCAN+SOC single point with density of states (8 atoms, 144 k-points, 1,152-point k-mesh for the density of states): 45 s on 16 vCPUs (Intel Xeon).", "Together these used 92 vCPU-minutes."]}}